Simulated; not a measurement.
{"material": "amorphous Al₆₂Y₁₅Zr₁₃La₁₀ oxide", "family": "amorphous high-κ oxides", "design": {"base": "Al", "second": "La", "second_percent": 10, "third": "Y", "third_percent": 15, "fourth": "Zr", "fourth_percent": 13, "nitrogen": 0}, "nominal_atomic_percent": {"Al": 24.17, "La": 3.9, "O": 61.01, "Y": 5.85, "Zr": 5.07}, "method": "One cell of this glass, which learned potentials quenched from the melt and DFT then relaxed. One cell's values scatter about the glass's. Springs kept the hot anions from pairing. So fast a quench leaves more disorder than a real glass has, and the composition may really crystallise or unmix. VASP then calculated the cells in r²SCAN+rVV10 at one k-point, without spin. A cell counts as relaxed if no force is over 0.15 eV/Å. A learned potential proposes how the ions follow a strain or a field, and directions in which it slides are pinned. That can leave one cell's modulus a fifth too high. The moduli are Voigt's averages, an upper bound. Neighbours are counted within 1.32 times the cation's usual distance to its three nearest anions, and their means are over the cations. The mean bond length averages each kind of bond's median. The formation energy is from the elements' crystals and molecules, whose runs had their own cutoff and k-meshes, with no correction. The electrons' responses are plain r²SCAN's. The spectrum is of independent electrons on a finer mesh, with the empty bands raised by HSE06's shift. Tauc's line is fitted where α is 30,000 to 200,000 per cm, and no gap is given where it ends well below the cells' lowest transitions. The index is at 633 nm, from ε∞ in a finite field, with that spectrum's dispersion.", "check_against_measurements": {"summary": "Against measurements on dense films and bulk glasses of oxides and oxynitrides, this method's mean error, and its root-mean-square error in a change, were: density 1% low and 5% (45 cases); Young's modulus 18% low and 21% (29 cases); index 1% high and 3% (34 cases); dielectric constant κ 3% low and 37% (76 cases); Tauc gap 13% low and 23% (31 cases, and 1 with no value). Over amorphous materials of all sorts, they were 1% high and 2% for 50 bond lengths, and 1% high and 13% for 53 coordination numbers. No formation energy or thermal conductivity was compared.", "properties": {"density": {"bar": "met", "least_change_taken_as_resolved": "12%"}, "Young's modulus": {"bar": "missed, with an error in a change of 21% (23% among films), against a bar of 11% and 64% for predicting no change", "least_change_taken_as_resolved": "26%"}, "refractive index": {"bar": "missed, with an error in a change of 4.1% among films, against a bar of 3.5% and 19% for predicting no change", "least_change_taken_as_resolved": "7%"}, "dielectric constant κ": {"bar": "missed, with an error in a change of 37% (45% among films), against a bar of 15% and 90% for predicting no change", "least_change_taken_as_resolved": "57%"}, "Tauc gap": {"bar": "missed, with an error in a change of 23%, against a bar of 9% and 39% for predicting no change", "least_change_taken_as_resolved": "26%"}, "mean bond length": {"bar": "missed, with an error in a change of 2.7% among films, against a bar of 2% and 22% for predicting no change", "least_change_taken_as_resolved": "4%"}, "mean coordination number": {"bar": "missed, with an error in a change of 13% (15% among films), against a bar of 10% and 69% for predicting no change", "least_change_taken_as_resolved": "17%"}}}, "atoms_in_the_cell": {"Al": 24, "La": 4, "O": 61, "Y": 6, "Zr": 5}, "density_g_per_cm3": 4.067, "youngs_modulus_gpa": 113.926, "mean_coordination": 5.205, "mean_bond_length_angstrom": 2.068, "formation_energy_ev_per_atom": -3.453, "static_dielectric_constant": 12.354, "refractive_index": 1.81, "tauc_gap_ev": 5.948, "bulk_modulus_gpa": 86.552, "shear_modulus_gpa": 44.481, "electronic_dielectric_constant": 3.207, "hse06_gap_between_levels_at_gamma_ev": 5.51, "failures": [], "structure_from_the_learned_potential": {"cubic_cell_side_angstrom": 10.912, "positions_angstrom": {"Al": [[9.562, 9.851, 10.593], [2.855, 0.937, 4.169], [8.958, 7.066, 5.248], [6.788, 5.201, 5.947], [9.289, 8.855, 7.608], [6.046, 5.098, 0.844], [6.901, 2.131, 0.3], [4.821, 1.223, 8.775], [2.555, 1.867, 6.987], [10.059, 1.934, 0.394], [1.014, 8.507, 2.637], [7.114, 3.964, 8.906], [4.45, 6.489, 4.528], [5.32, 0.958, 5.616], [9.728, 4.199, 4.694], [7.279, 2.666, 6.32], [10.255, 4.299, 9.528], [1.132, 4.486, 7.05], [6.888, 7.537, 2.599], [1.239, 6.059, 4.454], [10.345, 1.843, 6.057], [2.64, 7.281, 6.862], [1.278, 3.143, 2.716], [2.706, 9.884, 0.461]], "La": [[0.74, 7.228, 9.796], [3.719, 4.848, 9.271], [7.928, 9.995, 4.534], [5.609, 8.545, 7.577]], "O": [[3.658, 1.597, 5.59], [0.886, 1.251, 7.039], [0.879, 4.784, 3.162], [8.336, 7.575, 3.636], [1.787, 5.867, 6.142], [6.564, 8.126, 9.687], [6.684, 9.219, 2.085], [9.696, 8.555, 5.883], [7.053, 2.321, 9.486], [0.545, 5.096, 8.546], [9.932, 10.135, 8.749], [9.743, 2.411, 4.333], [6.267, 5.07, 9.982], [1.638, 9.393, 10.103], [10.645, 2.583, 9.806], [8.978, 4.501, 3.032], [4.015, 0.871, 2.867], [10.863, 3.632, 6.082], [10.308, 0.17, 5.229], [10.01, 5.434, 10.905], [4.065, 7.59, 5.874], [2.948, 6.134, 3.679], [5.623, 10.578, 9.103], [8.475, 2.367, 0.938], [4.424, 2.527, 9.966], [2.568, 3.542, 7.466], [5.44, 5.159, 4.922], [10.722, 9.676, 3.132], [1.459, 8.584, 7.052], [7.277, 6.301, 1.367], [9.567, 7.419, 8.487], [6.614, 1.872, 4.857], [1.089, 7.823, 4.272], [8.5, 0.582, 2.981], [4.361, 9.391, 0.658], [2.622, 0.739, 0.239], [8.004, 10.65, 10.515], [7.696, 9.584, 7.184], [9.53, 8.196, 0.235], [0.931, 7.059, 1.654], [3.392, 6.939, 8.4], [2.089, 5.487, 10.686], [6.108, 3.394, 1.374], [2.373, 9.383, 2.097], [7.504, 6.769, 6.237], [10.554, 0.232, 0.335], [6.438, 4.027, 7.29], [5.901, 1.419, 7.249], [8.678, 4.627, 8.852], [5.568, 10.22, 5.071], [10.245, 5.936, 4.858], [8.724, 1.809, 6.916], [8.038, 4.064, 5.387], [0.061, 2.346, 1.808], [3.185, 0.832, 8.245], [4.439, 5.685, 1.045], [1.431, 1.843, 3.867], [5.804, 0.849, 0.756], [5.351, 7.499, 3.412], [2.778, 3.436, 1.809], [2.446, 10.234, 4.639]], "Y": [[4.427, 9.502, 3.052], [1.084, 0.471, 9.268], [7.82, 0.475, 8.448], [9.738, 6.156, 2.008], [8.211, 6.647, 9.956], [7.745, 2.758, 3.112]], "Zr": [[6.234, 9.697, 0.071], [2.587, 5.557, 1.688], [10.456, 0.762, 3.154], [4.018, 1.893, 1.022], [0.764, 9.477, 5.425]]}}, "structure_relaxed_by_dft": {"cubic_cell_side_angstrom": 10.897, "positions_angstrom": {"Al": [[9.562, 9.837, 10.626], [2.862, 0.896, 4.149], [8.958, 7.073, 5.251], [6.789, 5.19, 5.925], [9.333, 8.866, 7.612], [6.016, 5.108, 0.831], [6.889, 2.134, 0.296], [4.834, 1.242, 8.755], [2.556, 1.841, 6.952], [10.05, 1.951, 0.383], [1.022, 8.485, 2.627], [7.075, 3.97, 8.884], [4.439, 6.474, 4.577], [5.327, 0.957, 5.596], [9.732, 4.202, 4.652], [7.28, 2.656, 6.295], [10.218, 4.277, 9.503], [1.124, 4.469, 7.027], [6.867, 7.524, 2.62], [1.221, 6.066, 4.464], [10.338, 1.831, 5.986], [2.573, 7.272, 6.905], [1.293, 3.119, 2.749], [2.696, 9.886, 0.457]], "La": [[0.781, 7.177, 9.799], [3.638, 4.804, 9.298], [7.956, 10.007, 4.504], [5.66, 8.647, 7.5]], "O": [[3.659, 1.576, 5.563], [0.894, 1.199, 6.966], [0.899, 4.744, 3.23], [8.321, 7.582, 3.643], [1.76, 5.865, 6.142], [6.563, 8.135, 9.632], [6.656, 9.198, 2.083], [9.707, 8.556, 5.883], [7.01, 2.327, 9.464], [0.534, 5.052, 8.528], [9.944, 10.143, 8.778], [9.754, 2.418, 4.263], [6.23, 5.078, 9.954], [1.602, 9.392, 10.105], [10.604, 2.542, 9.744], [8.959, 4.528, 3.01], [4.038, 0.847, 2.864], [10.862, 3.61, 6.039], [10.267, 0.174, 5.15], [9.98, 5.412, 10.877], [4.084, 7.491, 6.011], [2.942, 6.174, 3.706], [5.652, 10.597, 9.088], [8.469, 2.407, 0.906], [4.412, 2.518, 9.963], [2.555, 3.513, 7.437], [5.428, 5.123, 4.91], [10.718, 9.66, 3.102], [1.437, 8.624, 7.027], [7.238, 6.308, 1.367], [9.585, 7.428, 8.495], [6.623, 1.854, 4.825], [1.069, 7.822, 4.267], [8.48, 0.602, 2.925], [4.355, 9.399, 0.618], [2.6, 0.754, 0.248], [8.012, 10.655, 10.519], [7.75, 9.614, 7.175], [9.486, 8.179, 0.278], [0.937, 7.028, 1.659], [3.067, 6.868, 8.522], [2.019, 5.333, 10.746], [6.085, 3.402, 1.361], [2.385, 9.352, 2.084], [7.498, 6.763, 6.226], [10.521, 0.238, 0.446], [6.435, 4.019, 7.26], [5.904, 1.432, 7.223], [8.645, 4.622, 8.829], [5.585, 10.181, 5.118], [10.229, 5.936, 4.855], [8.731, 1.797, 6.872], [8.04, 4.052, 5.361], [0.093, 2.394, 1.765], [3.193, 0.832, 8.229], [4.41, 5.699, 1.037], [1.419, 1.763, 3.837], [5.809, 0.851, 0.772], [5.352, 7.5, 3.482], [2.818, 3.414, 1.891], [2.509, 10.167, 4.625]], "Y": [[4.439, 9.483, 3.024], [1.094, 0.464, 9.238], [7.86, 0.511, 8.452], [9.705, 6.185, 1.978], [8.198, 6.652, 9.929], [7.734, 2.778, 3.084]], "Zr": [[6.243, 9.687, 0.064], [2.585, 5.525, 1.735], [10.44, 0.758, 3.041], [4.021, 1.894, 1.039], [0.767, 9.506, 5.387]]}}, "run_times": ["melt and quench on the learned potential PET-MAD-S 1.6 (with VASP's single points, to correct its pressure), 6 runs (100 atoms): 6,760 to 9,175 s each on 4 vCPUs (AMD EPYC).", "r²SCAN+rVV10 relaxation in VASP, 6 runs (100 atoms): 379 to 1,746 s each on 16 vCPUs (AMD EPYC).", "r²SCAN response to a field in VASP, 4 runs (100 atoms): 1,462 to 3,194 s each on 16 vCPUs (AMD EPYC, Intel Xeon).", "r²SCAN+rVV10 force constants in VASP, 4 runs (100 atoms): 555 to 935 s each on 16 vCPUs (AMD EPYC, Intel Xeon).", "r²SCAN+rVV10 elastic constants in VASP, 6 runs (100 atoms): 834 to 1,711 s each on 16 vCPUs (AMD EPYC, Intel Xeon).", "HSE06 levels in VASP, 4 runs (100 atoms): 173 to 930 s each on 16 vCPUs (AMD EPYC, Intel Xeon).", "r²SCAN optical spectrum in VASP, 4 runs (100 atoms): 889 to 1,242 s each on 16 vCPUs (AMD EPYC)."]}